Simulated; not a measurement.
{"film": "amorphous TeO₂", "gas": "NH₃", "bond": "Te–O", "reaction": "Te–O + NH₃ → Te–NH₂ + H–O", "method": "Plane-wave PAW DFT in VASP 6.6.1, at Γ, in fixed periodic cells with one molecule and no spin. The learned potential PET-MAD, with D3(BJ), proposed paths from each bond's roomiest sides, chose the bonds that DFT repeats, and chose the optimiser's steps. r²SCAN+rVV10 converged every minimum and saddle on its own forces at 400 eV, and relaxed down both sides of each saddle. Vibrations, and the energies that an outcome or a doubt quotes, are also at those settings. The other energies are single points at those structures, at 600 eV and with harder PAW datasets for most non-metals, in r²SCAN+rVV10, r²SCAN, rev-vdW-DF2 and PBE0-D3(BJ), of which the last three may prefer other structures. The top and the products were also tried as a triplet and with opposed spins, in r²SCAN+rVV10.", "cells": "The film is modelled by 6 periodic cells, with no surface, which were chosen from 8 for a low energy and a wide gap. First the learned potential PET-MAD-S 1.6 quenched them from the melt at a median of about 50 K/ps, with springs to keep hot anions from pairing. r²SCAN, in an earlier build of our DFT code, then aged each by keeping whichever of over 100 local disturbances lowered it, and r²SCAN+rVV10 relaxed it to zero stress. This record uses 2 of them, with their atoms relaxed again in VASP.", "atoms_in_a_cell": {"O": 68, "Te": 34}, "check_against_measurements": "These reactions missed our check against the literature, which is thin, and covers only H₂O and H₂ at Si–O, Ge–O, Si–Si and Si–N. With zero-point energies, r²SCAN+rVV10's lowest energies of reaction were 0.5 to 1.6 eV under four measured enthalpies, in silica, a sodium silicate and amorphous silicon, with one sign right. That mean error of 1.1 eV, or 530% of their size, misses both our first mark of 35% and the looser 0.3 eV that replaced it. Looking afterwards, we found each measured value between our lowest and typical ones, so these quickly made cells' most strained bonds are probably weaker than those that such measurements see. Only two of three measured orders were right, as H₂ came out harder to free from silicon than from its nitride. Two barriers met their mark of 25% on average, which says little: H₂'s release from silicon was 36% too high, and SiO₂'s typical barrier for H₂O matched a value that a model only extrapolates from the growth of cracks.", "known_errors": "In 14 such reactions of small molecules, all four functionals put the top too low against CCSD(T), by 0.16 to 0.23 eV on average (12 to 18%). So their agreement doesn't bound the error, and a rate may be 10³ to 10⁴ times too high at 25 °C, though tunnelling would raise the true one. Their energies of reaction were 0.03 to 0.05 eV off (4 to 8%). At 26 bonds in films, none of them a sulphide or selenide, our second DFT code agreed in r²SCAN+rVV10 to about 0.01 eV (1 to 2%). So did a 2×2×2 mesh, but for In₂O₃ and silicon's Si–Si, where it was 0.05 to 0.08 eV higher (3 to 13%). The search can miss the molecule's lowest pose near a bond, which leaves a barrier too low. The rest is by the learned potential. In a cell twice as wide, tops moved by 0.05 eV on average (3%) and products by 0.08 eV (13%), mostly down. The choice of random bonds leaves a typical value unsure by about 0.2 eV (11% of a top, and 27% of an energy of reaction), and a lowest value depends on these cells' few most strained bonds. In eight cases of silicon's compounds with no metal, a search with twice the effort moved no lowest or median top or energy of reaction by over 0.07 eV (7% of their mean size).", "definitions": "The molecule H–Y splits across one of the film's bonds M–X, to give M–Y and X–H. Here M is Te, X is O, and Y is the molecule's N. Energies over the free gas include the strain of making room in a cell of fixed volume, which a surface would spare, and which can outweigh the bonds' own energies in a dense film or for a large molecule. The molecule reacts alone, inside the film. A second molecule, a surface, a charge or a radical can lower the barrier greatly. Other reactions, as where H goes to an atom that isn't bonded to M, weren't searched, and may be easier or end lower. These products too may lie lower once they have moved further apart. The top is the path's highest saddle, and the barrier counts from the lowest minimum found before it, which is usually the intact molecule near the bond or bound to M. Its way through the film to that minimum isn't included, and may be the slower step. The potential also proposed other forms of the molecule and of the products near the path's two ends, and the ways between those and the path weren't followed. The energy of reaction is that of the products' lowest form found. Where the film relaxed lower once the gas was taken away, energies count from that. Rates are for one bond, by harmonic transition-state theory, with no tunnelling or back reaction. Only the molecule, M, X and X's own H vibrate, none more softly than 60 cm⁻¹. A prefactor goes with the barrier as given, and so holds the zero-point term. The rate at 1 bar is the rate once there times the chance that a molecule is there, in equilibrium with an ideal gas, and free energies have each gas at 1 bar. The film needn't last at these temperatures.", "search": "The cells have 261 such bonds. The potential searched 16 at random, and 16 more whose tops or products were their cell's lowest in a quicker look at the rest. At the random ones it found a saddle at 9 and other bonds reacting too or instead at 7. Those counts aren't DFT's.", "summary_eV": {"the lowest top over the free gas": {"r²SCAN+rVV10": 0.61, "r²SCAN": 0.91, "rev-vdW-DF2": 0.74, "PBE0-D3(BJ)": 0.55}, "the barrier at the bond with the lowest top": {"r²SCAN+rVV10": 0.57, "r²SCAN": 0.57, "rev-vdW-DF2": 0.63, "PBE0-D3(BJ)": 0.53}, "the lowest energy of reaction": {"r²SCAN+rVV10": -0.1, "r²SCAN": 0.23, "rev-vdW-DF2": -0.26, "PBE0-D3(BJ)": -0.21}, "a typical top over the free gas": {"r²SCAN+rVV10": 1.64, "r²SCAN": 1.94, "rev-vdW-DF2": 1.64, "PBE0-D3(BJ)": 1.53, "note": "It's over 3 bonds. The potential found a path of this reaction's own at only 9 of 16 random bonds. M and X stay bonded at 2 of them. A doubt at one of them: The path's own end is only 0.04 eV under its top, so the way on to the products' lowest form may pass higher."}, "a typical barrier": {"r²SCAN+rVV10": 1.8, "r²SCAN": 1.8, "rev-vdW-DF2": 1.72, "PBE0-D3(BJ)": 1.75, "note": "It's over 3 bonds. The potential found a path of this reaction's own at only 9 of 16 random bonds. M and X stay bonded at 2 of them. A doubt at one of them: The path's own end is only 0.04 eV under its top, so the way on to the products' lowest form may pass higher."}, "a typical energy of reaction": {"r²SCAN+rVV10": 1.09, "r²SCAN": 1.39, "rev-vdW-DF2": 1.02, "PBE0-D3(BJ)": 0.92, "note": "It's over 3 bonds. The potential found a path of this reaction's own at only 9 of 16 random bonds. M and X stay bonded at 2 of them. "}}, "methods_agree_on": {"the sign of the lowest energy of reaction": false, "the sign of a typical energy of reaction": true, "the order of the bonds' tops": false, "the order of their energies of reaction": true}, "bonds": [{"cell": 1, "atoms_M_and_X": [78, 7], "chosen_for": "being typical", "outcome": "The path has one saddle. The barrier counts from another minimum of the molecule's, which lies 0.22 eV under the path's start. The molecule rests on another atom than M, and the barrier includes its move from there, where it may split more easily. M and X stay bonded in the products.", "over_the_free_gas_and_the_bare_film_eV": {"before the top": {"r²SCAN": 0.36, "rev-vdW-DF2": 0.28, "PBE0-D3(BJ)": 0.03}, "top": {"r²SCAN+rVV10": 1.64, "r²SCAN": 1.94, "rev-vdW-DF2": 1.75, "PBE0-D3(BJ)": 1.58}, "products": {"r²SCAN+rVV10": 0.7, "r²SCAN": 1.02, "rev-vdW-DF2": 0.61, "PBE0-D3(BJ)": 0.63}}, "barrier_eV": {"r²SCAN+rVV10": 1.58, "r²SCAN": 1.58, "rev-vdW-DF2": 1.47, "PBE0-D3(BJ)": 1.55}, "r²SCAN+rVV10": {"zero-point_energies_to_add_eV": {"before the top": 0.15, "top": 0.02, "products": 0.1}, "top's_imaginary_wavenumber_with_the_rest_of_the_film_held_per_cm": 458, "bare_film": {"M's_neighbours_Å": "O 1.90, O 1.92, O 1.99, O 2.15", "X's_neighbours_Å": "Te 1.99, Te 2.06", "angles_at_X_from_M_degrees": [123], "distances_Å": {"M–X": 1.99}, "Bader_charges": {"M": 2.26, "X": -1.19}, "gap_at_Γ_eV": {"r²SCAN+rVV10": 3.0, "PBE0-D3(BJ)": 4.59}}, "before the top": {"distances_Å": {"M–X": 2.0, "M–Y": 3.79, "Y–H": 1.02, "X–H": 3.7}, "Bader_charges": {"M": 2.26, "X": -1.19, "Y": -1.29, "H": 0.51}, "Y's_neighbours_Å": "H 1.02, H 1.02, H 1.03, Te 2.31", "other_bonds_changed": {"made": {"O–Te": 1, "Te–N(Y)": 1}}, "gap_at_Γ_eV": {"r²SCAN+rVV10": 2.79, "PBE0-D3(BJ)": 4.38}}, "top": {"distances_Å": {"M–X": 2.5, "M–Y": 2.1, "Y–H": 1.32, "X–H": 1.14}, "Bader_charges": {"M": 2.24, "X": -1.23, "Y": -1.36, "H": 0.56}, "gap_at_Γ_eV": {"r²SCAN+rVV10": 2.91, "PBE0-D3(BJ)": 4.49}}, "products": {"distances_Å": {"M–X": 2.16, "M–Y": 2.1, "Y–H": 3.29, "X–H": 1.04}, "Bader_charges": {"M": 2.25, "X": -1.27, "Y": -1.32, "H": 0.65}, "Y's_neighbours_Å": "H 1.02, H 1.03, Te 2.10, Te 2.36", "other_bonds_changed": {"made": {"Te–N(Y)": 1}}, "gap_at_Γ_eV": {"r²SCAN+rVV10": 2.78, "PBE0-D3(BJ)": 4.37}}, "atoms_about_M_at_the_top_Å": "Te(M) 0.00 0.00 0.00; O 1.14 1.51 -0.43; O -1.54 1.18 0.26; O -1.58 -1.34 -0.20; N(Y) -0.37 0.04 -2.06; H(H) 0.52 -0.94 -1.94; O(X) 1.23 -1.65 -1.42; H -1.38 -0.12 -2.16; H -0.07 0.92 -2.50; Te 3.05 -1.27 -2.22; O 0.77 2.67 -2.90; Te 0.20 -2.39 -3.74; O 2.01 -1.69 -3.88; O 3.51 -2.94 -1.49; O 1.22 -4.04 -2.79", "rates": {"25 °C": {"log10_prefactor_per_s": 14.9, "log10_rate_once_there_per_s": -11.9, "log10_rate_at_1_bar_per_s": -23.2, "its_range_over_the_methods": [-28.4, -22.2], "free_energy_of_reaction_eV": 1.27}, "400 °C": {"log10_prefactor_per_s": 13.8, "log10_rate_once_there_per_s": 1.9, "log10_rate_at_1_bar_per_s": -7.9, "its_range_over_the_methods": [-10.2, -7.5], "free_energy_of_reaction_eV": 1.93}, "900 °C": {"log10_prefactor_per_s": 13.4, "log10_rate_once_there_per_s": 6.6, "log10_rate_at_1_bar_per_s": -2.6, "its_range_over_the_methods": [-3.9, -2.3], "free_energy_of_reaction_eV": 2.78}}}}, {"cell": 1, "atoms_M_and_X": [82, 25], "chosen_for": "being typical", "outcome": "The path has one saddle. The products' lowest form is 0.16 eV under the path's own end.", "over_the_free_gas_and_the_bare_film_eV": {"before the top": {"r²SCAN+rVV10": -0.27, "r²SCAN": 0.03, "rev-vdW-DF2": -0.26, "PBE0-D3(BJ)": -0.35}, "top": {"r²SCAN+rVV10": 1.1, "r²SCAN": 1.39, "rev-vdW-DF2": 1.17, "PBE0-D3(BJ)": 1.01}, "products": {"r²SCAN+rVV10": 0.88, "r²SCAN": 1.17, "rev-vdW-DF2": 0.9, "PBE0-D3(BJ)": 0.71}}, "barrier_eV": {"r²SCAN+rVV10": 1.37, "r²SCAN": 1.36, "rev-vdW-DF2": 1.44, "PBE0-D3(BJ)": 1.36}, "r²SCAN+rVV10": {"zero-point_energies_to_add_eV": {"before the top": 0.14, "top": 0.03, "products": 0.11}, "top's_imaginary_wavenumber_with_the_rest_of_the_film_held_per_cm": 272, "bare_film": {"M's_neighbours_Å": "O 1.86, O 1.99, O 2.02, O 2.16", "X's_neighbours_Å": "Te 1.96, Te 1.99", "angles_at_X_from_M_degrees": [126], "distances_Å": {"M–X": 1.99}, "Bader_charges": {"M": 2.36, "X": -1.16}, "gap_at_Γ_eV": {"r²SCAN+rVV10": 3.0, "PBE0-D3(BJ)": 4.59}}, "before the top": {"distances_Å": {"M–X": 1.98, "M–Y": 2.33, "Y–H": 1.02, "X–H": 3.05}, "Bader_charges": {"M": 2.31, "X": -1.15, "Y": -1.31, "H": 0.48}, "Y's_neighbours_Å": "H 1.02, H 1.03, H 1.03, Te 2.33", "gap_at_Γ_eV": {"r²SCAN+rVV10": 2.89, "PBE0-D3(BJ)": 4.48}}, "top": {"distances_Å": {"M–X": 3.33, "M–Y": 2.02, "Y–H": 1.32, "X–H": 1.16}, "Bader_charges": {"M": 2.27, "X": -1.17, "Y": -1.33, "H": 0.58}, "gap_at_Γ_eV": {"r²SCAN+rVV10": 2.97, "PBE0-D3(BJ)": 4.58}}, "products": {"distances_Å": {"M–X": 3.46, "M–Y": 1.99, "Y–H": 2.63, "X–H": 1.0}, "Bader_charges": {"M": 2.22, "X": -1.25, "Y": -1.3, "H": 0.65}, "Y's_neighbours_Å": "H 1.02, H 1.02, Te 1.99", "other_bonds_changed": {"made": {"O–Te": 1}}, "gap_at_Γ_eV": {"r²SCAN+rVV10": 3.0, "PBE0-D3(BJ)": 4.61}}, "atoms_about_M_at_the_top_Å": "Te(M) 0.00 0.00 0.00; O 1.57 0.51 -0.99; N(Y) -1.60 1.14 -0.49; O -0.57 -0.67 -1.86; O 0.31 1.82 0.96; H(H) -0.97 1.84 -1.41; H -1.94 1.70 0.30; H -2.34 0.65 -1.00; O 0.03 -2.63 -0.06; O 1.74 -1.37 1.81; O -0.61 -0.85 2.70; O(X) -0.41 2.46 -2.22; O -3.38 0.64 -2.55; Te -0.56 4.19 -1.48; O -3.11 3.09 -1.62; Te -2.92 2.28 -3.40; O 1.20 4.69 -1.97; O -1.42 4.78 -3.03", "rates": {"25 °C": {"log10_prefactor_per_s": 14.3, "log10_rate_once_there_per_s": -8.8, "log10_rate_at_1_bar_per_s": -14.3, "its_range_over_the_methods": [-19.2, -12.8], "free_energy_of_reaction_eV": 1.45}, "400 °C": {"log10_prefactor_per_s": 13.3, "log10_rate_once_there_per_s": 3.1, "log10_rate_at_1_bar_per_s": -4.1, "its_range_over_the_methods": [-6.2, -3.4], "free_energy_of_reaction_eV": 2.1}, "900 °C": {"log10_prefactor_per_s": 13.0, "log10_rate_once_there_per_s": 7.2, "log10_rate_at_1_bar_per_s": -0.4, "its_range_over_the_methods": [-1.6, 0.0], "free_energy_of_reaction_eV": 2.91}}}, "doubts": ["Some of these results are doubtful; see the notes after them."], "notes_on_the_results": {"doubts": ["The path's own end is only 0.04 eV under its top, so the way on to the products' lowest form may pass higher."]}}, {"cell": 1, "atoms_M_and_X": [94, 16], "chosen_for": "being typical", "outcome": "The path has one saddle. The barrier counts from another minimum of the molecule's, which lies 0.65 eV under the path's start. That minimum was found close by in another search, which may not be among these runs. The molecule rests on another atom than M, and the barrier includes its move from there, where it may split more easily. M and X stay bonded in the products.", "over_the_free_gas_and_the_bare_film_eV": {"before the top": {"r²SCAN+rVV10": -0.27, "r²SCAN": 0.03, "rev-vdW-DF2": -0.26, "PBE0-D3(BJ)": -0.35}, "top": {"r²SCAN+rVV10": 2.19, "r²SCAN": 2.49, "rev-vdW-DF2": 2.01, "PBE0-D3(BJ)": 1.99}, "products": {"r²SCAN+rVV10": 1.67, "r²SCAN": 1.97, "rev-vdW-DF2": 1.53, "PBE0-D3(BJ)": 1.41}}, "barrier_eV": {"r²SCAN+rVV10": 2.46, "r²SCAN": 2.46, "rev-vdW-DF2": 2.27, "PBE0-D3(BJ)": 2.34}, "r²SCAN+rVV10": {"zero-point_energies_to_add_eV": {"before the top": 0.13, "top": 0.0, "products": 0.1}, "top's_imaginary_wavenumber_with_the_rest_of_the_film_held_per_cm": 748, "bare_film": {"M's_neighbours_Å": "O 1.87, O 1.96, O 2.03, O 2.14", "X's_neighbours_Å": "Te 1.92, Te 2.03", "angles_at_X_from_M_degrees": [123], "distances_Å": {"M–X": 2.03}, "Bader_charges": {"M": 2.42, "X": -1.17}, "gap_at_Γ_eV": {"r²SCAN+rVV10": 3.0, "PBE0-D3(BJ)": 4.59}}, "before the top": {"distances_Å": {"M–X": 2.03, "M–Y": 4.37, "Y–H": 1.02, "X–H": 5.23}, "Bader_charges": {"M": 2.42, "X": -1.16, "Y": -1.31, "H": 0.48}, "Y's_neighbours_Å": "H 1.02, H 1.03, H 1.03, Te 2.33", "other_bonds_changed": {"made": {"Te–N(Y)": 1}}, "gap_at_Γ_eV": {"r²SCAN+rVV10": 2.89, "PBE0-D3(BJ)": 4.48}}, "top": {"distances_Å": {"M–X": 2.37, "M–Y": 2.17, "Y–H": 1.43, "X–H": 1.14}, "Bader_charges": {"M": 2.36, "X": -1.18, "Y": -1.31, "H": 0.59}, "gap_at_Γ_eV": {"r²SCAN+rVV10": 2.85, "PBE0-D3(BJ)": 4.41}}, "products": {"distances_Å": {"M–X": 2.42, "M–Y": 2.16, "Y–H": 3.2, "X–H": 0.98}, "Bader_charges": {"M": 2.37, "X": -1.2, "Y": -1.31, "H": 0.61}, "Y's_neighbours_Å": "H 1.02, H 1.03, Te 2.16, Te 2.36", "other_bonds_changed": {"made": {"Te–N(Y)": 1}}, "gap_at_Γ_eV": {"r²SCAN+rVV10": 2.84, "PBE0-D3(BJ)": 4.4}}, "atoms_about_M_at_the_top_Å": "Te(M) 0.00 0.00 0.00; O 0.81 -0.64 -1.59; O -1.69 -0.74 -0.66; O 0.39 -1.85 0.77; N(Y) 0.48 1.70 -1.26; H(H) 1.65 1.48 -0.47; O(X) 2.19 0.85 0.31; H 0.40 1.36 -2.21; H -0.12 2.52 -1.16; O 0.69 2.78 1.43; Te 2.45 1.77 2.00; O 0.89 4.34 -1.42; O 3.34 3.12 0.94; O 4.20 0.79 2.11; Te 2.50 3.67 -2.08", "rates": {"25 °C": {"log10_prefactor_per_s": 14.8, "log10_rate_once_there_per_s": -26.8, "log10_rate_at_1_bar_per_s": -32.3, "its_range_over_the_methods": [-37.3, -28.9], "free_energy_of_reaction_eV": 2.24}, "400 °C": {"log10_prefactor_per_s": 13.7, "log10_rate_once_there_per_s": -4.7, "log10_rate_at_1_bar_per_s": -11.8, "its_range_over_the_methods": [-14.1, -10.3], "free_energy_of_reaction_eV": 2.87}, "900 °C": {"log10_prefactor_per_s": 13.5, "log10_rate_once_there_per_s": 2.9, "log10_rate_at_1_bar_per_s": -4.6, "its_range_over_the_methods": [-5.9, -3.8], "free_energy_of_reaction_eV": 3.66}}}}, {"cell": 1, "atoms_M_and_X": [98, 66], "chosen_for": "being typical", "no_result": "r²SCAN+rVV10 gave no result here. Other bonds reacted."}, {"cell": 2, "atoms_M_and_X": [78, 11], "chosen_for": "being typical", "no_result": "r²SCAN+rVV10 gave no result here. Other bonds reacted."}, {"cell": 2, "atoms_M_and_X": [92, 60], "chosen_for": "a low top", "outcome": "The path has one saddle. The products' lowest form is 0.18 eV under the path's own end. M and X are still bonded at the path's end, so any barrier to their parting isn't included.", "over_the_free_gas_and_the_bare_film_eV": {"before the top": {"r²SCAN+rVV10": 0.04, "r²SCAN": 0.34, "rev-vdW-DF2": 0.11, "PBE0-D3(BJ)": 0.03}, "top": {"r²SCAN+rVV10": 0.61, "r²SCAN": 0.91, "rev-vdW-DF2": 0.74, "PBE0-D3(BJ)": 0.55}, "products": {"r²SCAN+rVV10": 0.12, "r²SCAN": 0.42, "rev-vdW-DF2": 0.3, "PBE0-D3(BJ)": 0.0}}, "barrier_eV": {"r²SCAN+rVV10": 0.57, "r²SCAN": 0.57, "rev-vdW-DF2": 0.63, "PBE0-D3(BJ)": 0.53}, "r²SCAN+rVV10": {"zero-point_energies_to_add_eV": {"before the top": 0.14, "top": -0.01, "products": 0.09}, "top's_imaginary_wavenumber_with_the_rest_of_the_film_held_per_cm": 652, "bare_film": {"M's_neighbours_Å": "O 1.87, O 1.95, O 2.13, O 2.16", "X's_neighbours_Å": "Te 1.95, Te 1.96", "angles_at_X_from_M_degrees": [134], "distances_Å": {"M–X": 1.95}, "Bader_charges": {"M": 2.31, "X": -1.13}, "gap_at_Γ_eV": {"r²SCAN+rVV10": 3.04, "PBE0-D3(BJ)": 4.68}}, "before the top": {"distances_Å": {"M–X": 1.98, "M–Y": 2.18, "Y–H": 1.04, "X–H": 2.34}, "Bader_charges": {"M": 2.35, "X": -1.2, "Y": -1.26, "H": 0.52}, "Y's_neighbours_Å": "H 1.02, H 1.04, H 1.04, Te 2.18", "gap_at_Γ_eV": {"r²SCAN+rVV10": 2.99, "PBE0-D3(BJ)": 4.59}}, "top": {"distances_Å": {"M–X": 2.32, "M–Y": 2.1, "Y–H": 1.32, "X–H": 1.15}, "Bader_charges": {"M": 2.3, "X": -1.2, "Y": -1.28, "H": 0.6}, "gap_at_Γ_eV": {"r²SCAN+rVV10": 2.9, "PBE0-D3(BJ)": 4.55}}, "products": {"distances_Å": {"M–X": 2.48, "M–Y": 2.0, "Y–H": 3.01, "X–H": 0.99}, "Bader_charges": {"M": 2.26, "X": -1.24, "Y": -1.27, "H": 0.64}, "Y's_neighbours_Å": "H 1.02, H 1.02, Te 2.00", "other_bonds_changed": {"made": {"O–Te": 1}}, "gap_at_Γ_eV": {"r²SCAN+rVV10": 2.81, "PBE0-D3(BJ)": 4.46}}, "rates": {"25 °C": {"log10_prefactor_per_s": 15.3, "log10_rate_once_there_per_s": 5.7, "log10_rate_at_1_bar_per_s": -5.1, "its_range_over_the_methods": [-10.2, -4.1], "free_energy_of_reaction_eV": 0.66}, "400 °C": {"log10_prefactor_per_s": 14.2, "log10_rate_once_there_per_s": 9.9, "log10_rate_at_1_bar_per_s": 0.4, "its_range_over_the_methods": [-1.9, 0.8], "free_energy_of_reaction_eV": 1.26}, "900 °C": {"log10_prefactor_per_s": 13.9, "log10_rate_once_there_per_s": 11.4, "log10_rate_at_1_bar_per_s": 2.5, "its_range_over_the_methods": [1.2, 2.7], "free_energy_of_reaction_eV": 2.02}}}}, {"cell": 2, "atoms_M_and_X": [94, 13], "chosen_for": "a low top", "outcome": "The path has one saddle. M and X stay bonded in the products.", "over_the_free_gas_and_the_bare_film_eV": {"before the top": {"r²SCAN+rVV10": 0.14, "r²SCAN": 0.41, "rev-vdW-DF2": 0.3, "PBE0-D3(BJ)": 0.0}, "top": {"r²SCAN+rVV10": 0.95, "r²SCAN": 1.24, "rev-vdW-DF2": 1.04, "PBE0-D3(BJ)": 0.86}, "products": {"r²SCAN+rVV10": 0.41, "r²SCAN": 0.71, "rev-vdW-DF2": 0.58, "PBE0-D3(BJ)": 0.31}}, "barrier_eV": {"r²SCAN+rVV10": 0.82, "r²SCAN": 0.83, "rev-vdW-DF2": 0.74, "PBE0-D3(BJ)": 0.86}, "r²SCAN+rVV10": {"zero-point_energies_to_add_eV": {"before the top": 0.16, "top": 0.02, "products": 0.12}, "top's_imaginary_wavenumber_with_the_rest_of_the_film_held_per_cm": 1173, "bare_film": {"M's_neighbours_Å": "O 1.84, O 1.94, O 2.02, O 2.21", "X's_neighbours_Å": "Te 1.84", "distances_Å": {"M–X": 1.84}, "Bader_charges": {"M": 2.33, "X": -1.15}, "gap_at_Γ_eV": {"r²SCAN+rVV10": 3.04, "PBE0-D3(BJ)": 4.68}}, "before the top": {"distances_Å": {"M–X": 1.86, "M–Y": 2.18, "Y–H": 1.02, "X–H": 2.6}, "Bader_charges": {"M": 2.27, "X": -1.17, "Y": -1.26, "H": 0.47}, "Y's_neighbours_Å": "H 1.02, H 1.03, H 1.03, Te 2.18", "gap_at_Γ_eV": {"r²SCAN+rVV10": 2.92, "PBE0-D3(BJ)": 4.53}}, "top": {"distances_Å": {"M–X": 1.95, "M–Y": 2.12, "Y–H": 1.29, "X–H": 1.21}, "Bader_charges": {"M": 2.28, "X": -1.18, "Y": -1.34, "H": 0.55}, "gap_at_Γ_eV": {"r²SCAN+rVV10": 3.0, "PBE0-D3(BJ)": 4.64}}, "products": {"distances_Å": {"M–X": 2.02, "M–Y": 2.09, "Y–H": 2.19, "X–H": 0.97}, "Bader_charges": {"M": 2.33, "X": -1.2, "Y": -1.36, "H": 0.6}, "Y's_neighbours_Å": "H 1.02, H 1.03, Te 2.09", "gap_at_Γ_eV": {"r²SCAN+rVV10": 2.57, "PBE0-D3(BJ)": 4.17}}, "atoms_about_M_at_the_top_Å": "Te(M) 0.00 0.00 0.00; O(X) 0.47 1.85 -0.42; O -0.99 -0.04 -1.75; H(H) -0.67 2.00 -0.02; O 1.74 -0.20 -1.18; N(Y) -1.63 1.28 0.45; O 0.43 0.79 2.15; H -1.88 1.21 1.43; H -2.44 1.19 -0.16; O -1.64 -2.27 -0.50; Te 1.59 2.52 1.83; O -2.29 -0.23 2.87; O 0.00 3.54 1.97; O -4.21 1.20 1.12; O -3.63 2.36 -1.49; Te -1.44 4.39 0.61", "rates": {"25 °C": {"log10_prefactor_per_s": 14.9, "log10_rate_once_there_per_s": 1.1, "log10_rate_at_1_bar_per_s": -11.5, "its_range_over_the_methods": [-16.3, -10.0], "free_energy_of_reaction_eV": 1.0}, "400 °C": {"log10_prefactor_per_s": 13.8, "log10_rate_once_there_per_s": 7.7, "log10_rate_at_1_bar_per_s": -2.6, "its_range_over_the_methods": [-4.8, -2.0], "free_energy_of_reaction_eV": 1.64}, "900 °C": {"log10_prefactor_per_s": 13.5, "log10_rate_once_there_per_s": 10.0, "log10_rate_at_1_bar_per_s": 0.6, "its_range_over_the_methods": [-0.6, 1.0], "free_energy_of_reaction_eV": 2.44}}}}, {"cell": 2, "atoms_M_and_X": [97, 53], "chosen_for": "a low top", "no_result": "r²SCAN+rVV10 gave no result here. The products fell back."}, {"cell": 2, "atoms_M_and_X": [102, 39], "chosen_for": "low products", "outcome": "The path has 2 saddles. With the rest of the film held, the reacting atoms have no unstable vibration at the top, so their softest stands in for it, and any rate is rougher.", "over_the_free_gas_and_the_bare_film_eV": {"top": {"r²SCAN+rVV10": 1.22, "r²SCAN": 1.52, "rev-vdW-DF2": 1.09, "PBE0-D3(BJ)": 1.13}, "products": {"r²SCAN+rVV10": -0.1, "r²SCAN": 0.23, "rev-vdW-DF2": -0.26, "PBE0-D3(BJ)": -0.21}}, "r²SCAN+rVV10": {"zero-point_energies_to_add_eV": {"before the top": 0.16, "top": 0.14, "products": 0.11}, "each_step's_start,_saddle_and_end_over_the_path's_start,_at_the_search's_settings,_eV": [[0.0, 0.05, -0.08], [-0.08, 0.03, -1.25]], "bare_film": {"M's_neighbours_Å": "O 1.90, O 1.96, O 2.05, O 2.12", "X's_neighbours_Å": "Te 1.86, Te 2.12", "angles_at_X_from_M_degrees": [141], "distances_Å": {"M–X": 2.12}, "Bader_charges": {"M": 2.43, "X": -1.16}, "gap_at_Γ_eV": {"r²SCAN+rVV10": 3.04, "PBE0-D3(BJ)": 4.68}}, "before the top": {"distances_Å": {"M–X": 2.15, "M–Y": 2.48, "Y–H": 1.02, "X–H": 2.31}, "Bader_charges": {"M": 2.37, "X": -1.16, "Y": -1.27, "H": 0.42}, "Y's_neighbours_Å": "H 1.01, H 1.02, H 1.02", "other_bonds_changed": {"parted": {"O–Te(M)": 1}}, "gap_at_Γ_eV": {"r²SCAN+rVV10": 2.86, "PBE0-D3(BJ)": 4.44}}, "top": {"distances_Å": {"M–X": 2.68, "M–Y": 2.49, "Y–H": 1.01, "X–H": 2.13}, "Bader_charges": {"M": 2.37, "X": -1.12, "Y": -1.26, "H": 0.43}, "gap_at_Γ_eV": {"r²SCAN+rVV10": 2.84, "PBE0-D3(BJ)": 4.39}}, "products": {"distances_Å": {"M–X": 3.62, "M–Y": 2.49, "Y–H": 2.6, "X–H": 1.0}, "Bader_charges": {"M": 2.36, "X": -1.27, "Y": -1.3, "H": 0.64}, "Y's_neighbours_Å": "H 1.02, H 1.03, Te 2.04", "other_bonds_changed": {"made": {"Te–N(Y)": 1}}, "gap_at_Γ_eV": {"r²SCAN+rVV10": 2.98, "PBE0-D3(BJ)": 4.6}}, "rates": {"25 °C": {"log10_prefactor_per_s": 12.7, "log10_rate_at_1_bar_per_s": -18.3, "its_range_over_the_methods": [-23.5, -16.0], "free_energy_of_reaction_eV": 0.48}, "400 °C": {"log10_prefactor_per_s": 12.7, "log10_rate_at_1_bar_per_s": -5.8, "its_range_over_the_methods": [-8.1, -4.8], "free_energy_of_reaction_eV": 1.13}, "900 °C": {"log10_prefactor_per_s": 12.7, "log10_rate_at_1_bar_per_s": -1.3, "its_range_over_the_methods": [-2.7, -0.8], "free_energy_of_reaction_eV": 1.96}}}}], "run_times": ["a relaxation of the film alone, in VASP, with no result: 1,898 s on 16 vCPUs (AMD EPYC).", "r²SCAN+rVV10 relaxation of the film alone, in VASP, 2 runs (102 atoms): 728 to 1,077 s each on 16 vCPUs (AMD EPYC).", "a search for the reaction's paths with the learned potential PET-MAD and D3(BJ), 2 runs (106 atoms): 6,014 to 6,362 s each on 8 vCPUs (AMD EPYC).", "r²SCAN+rVV10 search for the saddle and its two sides, in VASP, with the learned potential PET-MAD choosing the steps, 9 runs (106 atoms): 3,171 to 26,200 s each on 16 vCPUs (AMD EPYC, Intel Xeon).", "r²SCAN+rVV10 relaxation of the products, in VASP, with the learned potential PET-MAD choosing the steps, 9 runs (106 atoms): 403 to 2,432 s each on 16 vCPUs (AMD EPYC, Intel Xeon).", "single points in r²SCAN+rVV10, then rev-vdW-DF2, then r²SCAN, then PBE0-D3(BJ), in VASP, 20 runs (4 to 106 atoms): 165 to 3,761 s each on 16 vCPUs (AMD EPYC, Intel Xeon).", "r²SCAN+rVV10 vibrations of the reacting atoms, by finite differences, in VASP, 24 runs (102 to 106 atoms): 1,045 to 3,555 s each on 16 vCPUs (AMD EPYC, Intel Xeon).", "r²SCAN+rVV10 single points with no spin, opposed spins and as a triplet, in VASP, 12 runs (106 atoms): 1,102 to 2,217 s each on 16 vCPUs (AMD EPYC, Intel Xeon).", "r²SCAN+rVV10 relaxation of the film once the gas is taken out, in VASP, with the learned potential PET-MAD choosing the steps, 7 runs (102 atoms): 789 to 2,405 s each on 16 vCPUs (AMD EPYC, Intel Xeon).", "r²SCAN+rVV10 relaxation and vibrations of the free gas, in VASP (4 atoms): 650 s on 16 vCPUs (Intel Xeon)."]}